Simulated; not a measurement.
{"formula": "Sr6Ag5Zn", "space_group": "Cmmm", "property": "optical response and colour of a metal", "method": {"name": "r²SCAN", "program": "dft", "known_error": "In our tests on 21 metals, its reflectance near 633 nm missed the measured one by 4 percentage points in the median, but by 19 to 28 in copper, TiN and AuAl₂, and in an earlier test by 38 in VN."}, "notes": ["The spectrum is that of independent particles, without local fields or spin–orbit coupling. The free electrons' damping isn't calculated, but taken as 0.1 eV. The transitions between bands are smeared by 0.1 eV, and their lifetimes, which would smooth peaks and dips, are left out.", "A reflectance is a flat surface's at normal incidence, and the colour is that of its mirror reflection in daylight. They and ε are means over polarisations. The film is free-standing and has that mean ε, and the sunlight is AM1.5G. The sphere is far smaller than the wavelength, and a value for a range is a mean over photon energy. The dip is the lowest clear local minimum from 390 to 750 nm, and its place is only rough.", "r²SCAN puts the filled d bands of Ag too high, so any transitions from them begin too low, in a true metal by some tenths of an eV.", "The lowest plasmon is taken as the first energy at which ε₁ rises through zero with an ε₂ under 2, or under 5 if that zero is sharp. The strongest peak of energy loss can lie far higher."], "structure": {"cell": {"a": 5.523, "b": 16.572, "c": 7.748}, "sites": [["Sr", "4k", 0, 0, 0.2513], ["Sr", "8n", 0, 0.334, 0.2517], ["Ag", "2b", 0.5, 0, 0], ["Ag", "4i", 0, 0.1679, 0], ["Ag", "4j", 0, 0.1655, 0.5], ["Zn", "2c", 0.5, 0, 0.5]], "relaxed_in": "r²SCAN", "starting_structure": "a calculated one from the Alexandria database"}, "values": {"unscreened_plasma_energy_of_free_electrons_eV": 4.72, "least_unscreened_plasma_energy_over_polarisations_eV": 4.62, "polarisation_of_plasmon_and_onset": "none, as they are those of the mean ε", "lowest_plasmon_eV": 4.29, "interband_onset_eV": null, "width_of_clear_window_above_plasmon_eV": 0.0, "reflectance_percent": {"450 nm": 50, "550 nm": 39, "633 nm": 40, "650 nm": 42}, "permittivity_at_633_nm": {"ε1": -1.2, "ε2": 6.5}, "dip_in_reflectance": {"wavelength_nm": 580, "reflectance_percent": 37}, "interband_ε2": {"0.5 eV": 22, "0.75 eV": 8.9, "1 eV": 5.9, "1.25 eV": 4.1, "1.5 eV": 4.1, "2 eV": 6.4, "3 eV": 6.3, "5 eV": 3.7}, "plasmonic_quality_−ε1/ε2_at_633_nm": 0.18, "colour_CIELAB": {"L*": 70, "a*": 1, "b*": -10, "C*": 10}, "sunlight_absorbed_by_an_opaque_piece_percent": 38, "daylight_through_a_10_nm_film_percent": 46, "width_of_hyperbolic_range_eV": 0.0, "absorption_of_a_small_sphere_in_water_um2_per_um3": {"400 to 700 nm": 33, "700 to 1350 nm": 13}, "mean_interband_ε2_from_800_to_2500_nm": 7.2}, "ground_state": {"method": "r²SCAN", "program": "dft", "energy_above_hull_meV_per_atom": 60, "magnetic_order": "none"}, "notes_on_the_results": {"notes": ["The free electrons' plasma energy is 4.72 eV (4.7 along a, 4.6 along b and 4.8 along c). The mean ε₁ first rises through zero at 2.11 eV, but with an ε₂ of 7.3 that is too damped to count as a plasmon. The lowest zero that is sharp, or has little loss, is the plasmon at 4.29 eV. By axis, the lowest plasmons are: 7.12 eV (a zero at 2.15 eV is too damped) along a, 4.30 eV (a zero at 2.11 eV is too damped) along b and 7.16 eV (a zero at 2.04 eV is too damped) along c.", "Up to 8 eV, the mean ε₂ of the transitions between bands has local peaks of 10 at 2.4 eV and 3.9 at 4.8 eV. It is already over 1 at 0.3 eV, the lowest energy that is looked at, so no onset is given. It is over 1 at the plasmon, so no clear window, in which it would stay under 1, opens there.", "At 633 nm, depending on the polarisation, it reflects 40% along a, 42% along b and 38% along c, a contrast of 4 points.", "Between 0.5 and 5 eV, a small sphere of it in water absorbs with its most prominent peak at 3.80 eV, where its cross-section for each volume is 108 μm² per μm³ and ε is −2.1 + 2.9i for the polarisation that absorbs most. The sphere's plasmon needs ε₁ near −3.5 and a small ε₂.", "From 2.25 eV to 2.38 eV, ε₁ is negative for one polarisation and positive for another, and that is the widest of several such stretches. But to count as hyperbolic it has to be larger in size than ε₂ in both, and no such range is 0.05 eV wide. Within that stretch it comes nearest at 2.31 eV, where ε is 0.46 + 8.9i along a, 0.36 + 9.1i along b and −0.55 + 10i along c."]}, "run_times": {"this_property": ["r²SCAN single point with independent-particle optics (12 atoms, 162 k-points, 212 bands, k·p interpolation between the k-points): 2.6 min on 4 vCPUs (AMD EPYC)."]}}